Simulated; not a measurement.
{"formula": "MgAg6Al3", "space_group": "P2_1/m", "property": "orbital make-up of the electronic states", "method": {"name": "r²SCAN, with Löwdin's projections of the states", "program": "our DFT code", "known_error": "In our tests on 61 crystals, our DFT code and VASP agreed within 0.05 eV on a centre and 1 point on a share nine times in ten, but another choice of orbitals often changes a share by 10 to 60% of itself, and typically moves a centre by 0.1 eV, or by 0.3 for an early metal's d and 0.7 for a metal's p."}, "notes": ["Our DFT code projects the states on free atoms' orbitals, made orthogonal by Löwdin's method, and our own script averages over energy, so counts and shares are approximate.", "A shell's centre is the mean energy of the middle 80% of its filled states, over all its element's atoms, and its marks are the means around their 10% and 90% points. Its count includes its share of the bonds, so a formally empty shell has one too.", "Energies are from the Fermi level, and states are counted down to −12 eV, or −17 for Al 3p. A shell may have gaps between its marks, so its centre is a mean and needn't be a level. Weight in a distant band can pull a mark far out, and the centre too.", "Densities of states are of both spins, and are converged to about 5%, except beside narrow peaks and in dips. Those at the Fermi level are averaged over about 0.1 eV, so beside a steep edge they take in its tail."], "caution": "Some of these results are doubtful; see the notes after them.", "values": {"filled_shells": {"Ag 4d": {"electrons_per_atom": 9.8, "centre_eV": -5.72, "lower_mark_eV": -6.9, "upper_mark_eV": -4.4}, "Al 3p": {"electrons_per_atom": 2.6, "centre_eV": -3.94, "lower_mark_eV": -7.7, "upper_mark_eV": -0.8}}, "states_at_the_fermi_level_per_eV_per_atom": 0.22, "mean_states_per_eV_per_atom_in_ranges_from_the_fermi_level": {"−1.5 to 0 eV": 0.26, "−0.3 to 0 eV": 0.21, "0 to 0.3 eV": 0.23, "0 to 1.5 eV": 0.27}, "shares_at_the_fermi_level_percent": {"Al 3p": 40, "Ag 4d": 10, "the rest": 49}, "states_at_the_fermi_level_per_eV_per_atom_of_its_element": {"Ag 4d": 0.038, "Al 3p": 0.3}}, "structure": {"cell": {"a": 8.533, "b": 4.263, "c": 9.221, "beta": 96.05}, "sites": [["Mg", "2e", 0.06, 0.25, 0.3959], ["Ag", "2e", 0.1565, 0.25, 0.7115], ["Ag", "2e", 0.3769, 0.25, 0.3048], ["Ag", "2e", 0.5331, 0.25, 0.8997], ["Ag", "2e", 0.7372, 0.25, 0.4836], ["Ag", "2e", 0.8374, 0.25, 0.7897], ["Ag", "2e", 0.948, 0.25, 0.0935], ["Al", "2e", 0.2462, 0.25, 0.0156], ["Al", "2e", 0.4465, 0.25, 0.6022], ["Al", "2e", 0.6612, 0.25, 0.1879]], "relaxed_in": "r²SCAN", "starting_structure": "a calculated one from the Alexandria database"}, "ground_state": {"method": "r²SCAN", "program": "our DFT code", "energy_above_hull_meV_per_atom": 27, "magnetic_order": "none"}, "notes_on_the_results": {"notes": ["Within 1.5 eV of the Fermi level the density of states, per eV and atom and averaged over about 0.1 eV, is highest (0.36) at +1.35 eV. Within 1.5 eV of the Fermi level it is lowest (0.21) at −0.15 eV.", "The rest of the states lies in shells that aren't named, such as most elements' outer s, or in no orbital, as between the atoms. At the Fermi level it is so large that the named shells are a poor description. Most metals' empty p shells aren't projected on, so their neighbours' counts and shares take in part of that weight."]}, "run_times": {"this_property": ["Our DFT code, r²SCAN single point with density of states (20 atoms, 160 k-points, 896-point k-mesh for the density of states): 97 s on 16 vCPUs (Intel Xeon)."]}}